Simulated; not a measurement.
{"formula": "Hf2AgZn16", "space_group": "R3m", "property": "plasma frequency and Fermi velocity", "method": {"name": "r²SCAN", "program": "The DFT code and BoltzTraP2 26.3.1", "known_error": "In our tests on 28 metals, its plasma frequencies missed the measured ones by 13% in the median and were mostly too high, most of all in the magnets Fe and FeSn, at 1.7 and 2.6 times the measured."}, "notes": ["BoltzTraP2 interpolated the bands from 1794 irreducible k-points. The sums over the Fermi surface are at 300 K, without spin–orbit coupling. The plasma frequency is Drude's, unscreened. All electrons are taken to have one mean free path λ, which isn't calculated. Correlations that make electrons heavier are left out."], "values": {"plasma_frequency_eV": 4.03, "rms_fermi_velocity_1e5_m_per_s": 6.56, "resistivity_times_mean_free_path_1e-16_ohm_m2": 20.8, "lowest_plasma_frequency_eV": 3.98, "highest_plasma_frequency_eV": 4.12, "resistivity_times_mean_free_path_along_best_axis_1e-16_ohm_m2": 20.7, "resistivity_times_mean_free_path_along_worst_axis_1e-16_ohm_m2": 21.0}, "structure": {"cell": {"a": 8.709, "c": 12.777}, "sites": [["Hf", "3a", 0, 0, 0], ["Hf", "3a", 0, 0, 0.3229], ["Ag", "3a", 0, 0, 0.5641], ["Zn", "3a", 0, 0, 0.7717], ["Zn", "9b", 0.1608, 0.8392, 0.1469], ["Zn", "9b", 0.168, 0.832, 0.4961], ["Zn", "9b", 0.1735, 0.8265, 0.8449], ["Zn", "18c", 0.0302, 0.3632, 0.3293]], "relaxed_in": "r²SCAN", "starting_structure": "a calculated one from the Alexandria database"}, "ground_state": {"method": "r²SCAN", "program": "dft", "energy_above_hull_meV_per_atom": 20, "magnetic_order": "none"}, "notes_on_the_results": {"notes": ["The plasma frequency is 3.98 eV in the ab plane and 4.12 along c, with a root mean square of 4.03. On their own k-mesh, these sums have 0.21 states per eV and atom at the Fermi level.", "The resistivity times λ is 20.7 × 10⁻¹⁶ Ω m² in the ab plane and 21.0 along c, with a harmonic mean of 20.8."]}, "run_times": {"this_property": ["r²SCAN single point with band energies, 9 runs (19 atoms, 175 k-points): from 19 s (bands at 98 k-points) to 5.4 min (bands at 663 k-points) on 16 vCPUs, summing to 21 min.", "BoltzTraP2, band interpolation and Boltzmann transport, 5 runs (19 atoms, 5 bands): from 4 s (44 irreducible k-points) to 23 s (1,794 irreducible k-points) on 4 vCPUs (AMD EPYC), summing to 42 s.", "Together these used 5.5 vCPU-hours."]}}